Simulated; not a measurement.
{"formula": "Nb2MoO6", "space_group": "P2/c", "property": "phonon spectrum", "method": {"name": "harmonic phonons by finite displacements in r²SCAN+U", "program": "The DFT code for the forces and phonopy 4.13 for the interpolation, with our own scripts for the force constants and sums", "known_error": "In our tests of r²SCAN on magnetic insulators, mostly with a U, the highest optical frequency at Γ, without any longitudinal shift, was typically 1% from the measured one and at worst 35% (17 crystals), and the entropy, which lacks the spins' part, up to 22% too low (4)."}, "notes": ["The force constants are from frozen waves at 12 distinct wavevectors, on a superlattice that is at least 13 Å across.", "The LO–TO splitting is from Born charges and ε∞ found by perturbation theory with PBEsol+U, on the crystal as relaxed in PBEsol+U, with a U of 4.38 eV on Mo and 3.5 eV on Nb, so the longitudinal modes and the highest frequency are less sure than the rest.", "The optical frequencies at Γ are without the shift of the longitudinal modes.", "The sums over the modes are given whether or not the crystal survives to each temperature, and leave out anharmonicity, thermal expansion and the spins' part.", "An instability between the calculated wavevectors could be missed, as could a weak one to a uniform strain.", "The Debye temperature is that of a Debye spectrum with the same mean frequency, and can lie far from the usual one, which rests on the sound waves.", "The dispersion's lines are in the reciprocal axes of the conventional cell, and run from Γ up to the wave that doubles the primitive cell. A point with * is interpolated, which is least sure for the lowest branches, and can make a real mode imaginary. At ζ = 0 the longitudinal modes have their shift for that direction.", "Wavevectors q are in the reciprocal axes of the conventional cell.", "The remaining notes are on the crystal's structure and ground state.", "The gap in r²SCAN+U may be too narrow, but a U on Mo or W can also open a gap in a crystal that is really a metal.", "r²SCAN+U can choose the wrong magnetic order, or give one to a crystal that really has none."], "caution": "The crystal's structure or ground state is in some doubt; see the notes after the results.", "values": {"has_imaginary_modes": false, "highest_frequency_cm-1": 733, "optical_frequencies_at_gamma_cm-1": [40, 80, 129, 136, 159, 163, 204, 215, 221, 233, 234, 238, 247, 254, 257, 260, 269, 288, 301, 306, 307, 319, 321, 349, 364, 364, 379, 386, 397, 399, 409, 409, 423, 452, 457, 465, 480, 489, 509, 522, 548, 558, 581, 597, 602, 611, 624, 664, 678, 721, 725], "highest_longitudinal_frequency_at_gamma_cm-1": 733, "frequencies_at_zone_boundary_cm-1": {"q = (0, 1/2, 0)": [47, 52, 68, 80, 84, 135, 138, 143, 164, 189, 191, 208, 218, 226, 232, 256, 260, 260, 263, 267, 309, 313, 316, 318, 319, 347, 352, 358, 376, 377, 386, 387, 396, 420, 423, 432, 456, 468, 479, 485, 488, 526, 552, 553, 554, 577, 605, 619, 619, 659, 667, 676, 723, 728], "q = (1/2, 1/2, 0)": [69, 100, 117, 123, 124, 127, 127, 155, 180, 181, 196, 206, 208, 222, 229, 240, 244, 252, 252, 297, 298, 307, 310, 318, 323, 331, 336, 340, 360, 379, 395, 409, 413, 422, 435, 442, 442, 445, 472, 479, 483, 496, 542, 544, 574, 584, 603, 605, 638, 662, 686, 698, 701, 704], "q = (1/2, 0, 0)": [74, 88, 100, 126, 129, 145, 157, 159, 172, 176, 180, 201, 208, 226, 230, 231, 247, 248, 270, 278, 304, 309, 311, 314, 320, 323, 333, 335, 366, 385, 401, 408, 417, 422, 431, 435, 440, 448, 474, 480, 488, 491, 542, 548, 576, 579, 601, 607, 635, 658, 679, 699, 700, 713], "q = (0, 1/2, 1/2)": [86, 86, 117, 117, 142, 142, 156, 156, 163, 163, 218, 218, 230, 230, 243, 243, 245, 245, 254, 254, 299, 299, 313, 313, 342, 342, 356, 356, 377, 377, 379, 379, 415, 415, 438, 438, 460, 460, 480, 480, 492, 492, 536, 536, 586, 586, 602, 602, 626, 626, 696, 696, 709, 709], "q = (0, 0, 1/2)": [90, 90, 124, 124, 130, 130, 149, 149, 166, 166, 205, 205, 224, 224, 248, 248, 257, 257, 275, 275, 289, 289, 322, 322, 344, 344, 348, 348, 374, 374, 377, 377, 416, 416, 439, 439, 457, 457, 472, 472, 504, 504, 533, 533, 584, 584, 601, 601, 625, 625, 696, 696, 710, 710], "q = (1/2, 0, 1/2)": [92, 92, 111, 111, 121, 121, 163, 163, 194, 194, 197, 197, 225, 225, 234, 234, 250, 250, 293, 293, 298, 298, 310, 310, 327, 327, 339, 339, 374, 374, 400, 400, 405, 405, 434, 434, 453, 453, 467, 467, 499, 499, 533, 533, 567, 567, 601, 601, 632, 632, 675, 675, 720, 720], "q = (1/2, 1/2, 1/2)": [94, 94, 106, 106, 140, 140, 160, 160, 184, 184, 195, 195, 211, 211, 234, 234, 275, 275, 290, 290, 298, 298, 310, 310, 316, 316, 322, 322, 388, 388, 401, 401, 408, 408, 435, 435, 457, 457, 462, 462, 500, 500, 528, 528, 568, 568, 599, 599, 636, 636, 673, 673, 720, 720]}, "dispersion_cm-1": {"(ζ, 0, 0)": {"ζ = 0": [0, 0, 0, 40, 80, 129, 137, 159, 163, 205, 215, 221, 234, 238, 244, 247, 254, 257, 260, 269, 288, 301, 307, 309, 319, 321, 349, 364, 366, 379, 386, 397, 401, 409, 409, 423, 452, 457, 465, 480, 509, 522, 532, 558, 580, 581, 597, 602, 624, 664, 678, 706, 721, 725], "ζ = 1/4*": [65, 69, 78, 78, 87, 115, 142, 172, 176, 185, 200, 215, 216, 231, 239, 244, 251, 255, 262, 284, 286, 302, 310, 312, 319, 321, 338, 349, 367, 385, 390, 394, 410, 413, 421, 427, 452, 453, 472, 476, 497, 506, 543, 552, 575, 584, 603, 606, 623, 665, 683, 707, 713, 725], "ζ = 1/2": [74, 88, 100, 126, 129, 145, 157, 159, 172, 176, 180, 201, 208, 226, 230, 231, 247, 248, 270, 278, 304, 309, 311, 314, 320, 323, 333, 335, 366, 385, 401, 408, 417, 422, 431, 435, 440, 448, 474, 480, 488, 491, 542, 548, 576, 579, 601, 607, 635, 658, 679, 699, 700, 713]}, "(0, ζ, 0)": {"ζ = 0": [0, 0, 0, 40, 80, 129, 136, 159, 163, 204, 215, 221, 233, 234, 239, 254, 254, 257, 260, 269, 290, 306, 307, 319, 321, 349, 349, 364, 364, 384, 386, 397, 399, 409, 423, 423, 457, 465, 480, 489, 509, 513, 548, 558, 563, 581, 602, 611, 624, 664, 675, 679, 721, 733], "ζ = 1/4*": [31, 40, 46, 72, 76, 114, 140, 160, 170, 198, 198, 215, 226, 229, 232, 257, 258, 259, 261, 268, 299, 309, 311, 320, 322, 347, 350, 361, 368, 382, 386, 391, 396, 417, 423, 426, 461, 461, 480, 489, 496, 521, 550, 557, 558, 579, 603, 614, 623, 661, 672, 677, 722, 731], "ζ = 1/2": [47, 52, 68, 80, 84, 135, 138, 143, 164, 189, 191, 208, 218, 226, 232, 256, 260, 260, 263, 267, 309, 313, 316, 318, 319, 347, 352, 358, 376, 377, 386, 387, 396, 420, 423, 432, 456, 468, 479, 485, 488, 526, 552, 553, 554, 577, 605, 619, 619, 659, 667, 676, 723, 728]}, "(0, 0, ζ)": {"ζ = 0": [0, 0, 0, 40, 86, 129, 140, 159, 163, 215, 220, 226, 233, 234, 238, 247, 254, 257, 260, 287, 288, 301, 307, 310, 319, 321, 349, 364, 379, 386, 396, 397, 407, 409, 409, 424, 452, 457, 465, 480, 501, 509, 522, 554, 558, 581, 597, 602, 624, 663, 664, 678, 721, 725], "ζ = 1/4*": [55, 75, 83, 96, 122, 133, 136, 149, 157, 189, 199, 215, 227, 244, 249, 252, 255, 258, 263, 274, 293, 302, 319, 323, 330, 341, 342, 359, 375, 375, 384, 388, 412, 414, 431, 435, 444, 467, 470, 470, 500, 509, 515, 553, 574, 576, 595, 601, 626, 641, 671, 678, 717, 727], "ζ = 1/2": [90, 90, 124, 124, 130, 130, 149, 149, 166, 166, 205, 205, 224, 224, 248, 248, 257, 257, 275, 275, 289, 289, 322, 322, 344, 344, 348, 348, 374, 374, 377, 377, 416, 416, 439, 439, 457, 457, 472, 472, 504, 504, 533, 533, 584, 584, 601, 601, 625, 625, 696, 696, 710, 710]}}, "density_of_states": {"bin_width_cm-1": 40, "percent_of_modes": [0, 2, 6, 5, 7, 7, 8, 9, 8, 7, 7, 8, 4, 4, 5, 6, 2, 5, 1]}, "mean_frequency_cm-1": 367, "mean_frequency_by_element_cm-1": {"Nb": 229, "Mo": 211, "O": 439}, "debye_temperature_of_the_mean_frequency_K": 704, "widest_gap_cm-1": 0, "zero_point_energy_meV_per_atom": 68.2, "vibrational_free_energy_meV_per_atom": {"50 K": 68, "100 K": 67, "200 K": 59, "298 K": 45, "600 K": -37, "1000 K": -199}, "vibrational_entropy_J_per_K_mol_atoms": {"50 K": 0.9, "100 K": 3.8, "200 K": 11.1, "298 K": 17.8, "600 K": 32.8, "1000 K": 44.9}, "isochoric_heat_capacity_J_per_K_mol_atoms": {"50 K": 2.1, "100 K": 6.8, "200 K": 14.7, "298 K": 18.9, "600 K": 23.1, "1000 K": 24.2}, "isochoric_specific_heat_at_298_K_J_per_g_K": 0.451, "mean_on_site_force_constant_N_per_m": {"Nb": 400, "Mo": 293, "O": 204}, "rms_displacement_along_one_axis_at_298_K_Å": {"Nb": 0.067, "Mo": 0.057, "O": 0.074}, "rms_displacement_along_one_axis_at_0_K_Å": {"Nb": 0.034, "Mo": 0.031, "O": 0.054}, "rms_displacement_by_axis_at_298_K_Å": {"Nb": {"a": 0.079, "b": 0.059, "c": 0.062}, "Mo": {"a": 0.056, "b": 0.056, "c": 0.058}, "O": {"a": 0.076, "b": 0.073, "c": 0.073}}}, "structure": {"cell": {"a": 4.603, "b": 9.051, "c": 5.152, "beta": 90.23}, "sites": [["Nb", "2e", 0, 0.0673, 0.25], ["Nb", "2e", 0, 0.4071, 0.25], ["Mo", "2f", 0.5, 0.7454, 0.25], ["O", "4g", 0.229, 0.2511, 0.4075], ["O", "4g", 0.2323, 0.4279, 0.9251], ["O", "4g", 0.2465, 0.0845, 0.9141]], "relaxed_in": "r²SCAN+U (U = 2.7 eV on Mo)", "starting_structure": "a calculated one from the Alexandria database"}, "ground_state": {"method": "r²SCAN+U", "program": "dft", "energy_above_hull_meV_per_atom": 71, "magnetic_order": "antiferromagnetic", "kind_of_order_is_decided_in_this_method": false}, "notes_on_the_results": {"notes": ["The zone's boundary is listed only where a wave doubles the cell. The softest mode there has 75% of its kinetic energy on Nb and 15% on Mo, and moves the atoms mostly along a. Nb moves furthest.", "The spectrum has no gap wider than 6 cm⁻¹.", "The forces are those of its calculated antiferromagnetic order at 0 K.", "The remaining notes are on the crystal's structure and ground state.", "The crystal's relaxation began in space group P-31m with 9 atoms in the primitive cell, and didn't keep that symmetry.", "The lowest calculated mixture of competing phases rests on the fitted energy of Mo, with which that metal's compounds are usually off by 0.1 eV for each of its atoms, and seldom by over 0.3. Alloys and other metal-rich compounds of Mo are left out in r²SCAN+U, and one of them might lower the mixture.", "The magnetic order is undecided, since the lowest states are too close to rank with confidence.", "Against the structure on which the magnetic orders were first compared, the lowest one's relaxation strains the crystal by up to 1.0% and shifts atoms by up to 0.14 Å."]}, "run_times": {"this_property": ["r²SCAN+U single point, 186 runs (spin-polarised): from 35 s (36 atoms, 128 k-points) to 15 min (144 atoms, 32 k-points) on 16 vCPUs, summing to 12 h.", "PBEsol+U single point (36 atoms, 24 k-points, spin-polarised): 25 s on 4 vCPUs (AMD EPYC).", "PBEsol+U single point (36 atoms, 128 k-points, spin-polarised): 3 s on one H100 GPU.", "PBEsol+U relaxation (36 atoms, 48 k-points, spin-polarised, 10 steps): 2.2 min on 4 vCPUs (Intel Xeon 6975P-C).", "PBEsol+U single point (36 atoms, 80 k-points, spin-polarised): 55 s on 16 vCPUs (Intel Xeon).", "PBEsol+U single point with band energies, 3 runs (36 atoms, 80 k-points, spin-polarised): from 36 s (bands at 15 k-points) to 2.3 min (bands at 119 k-points) on 16 vCPUs (Intel Xeon), summing to 3.9 min.", "PBEsol+U DFPT permittivity and Born charges with their ground state (36 atoms, 72 k-points, further k-points of its own for the field's response, spin-polarised): 4.1 min on 16 vCPUs (Intel Xeon).", "phonopy, phonon spectrum and thermal properties from given force constants (18 atoms): 4 s on 4 vCPUs (AMD EPYC).", "phonopy, phonon density of states from given force constants (18 atoms): 3 s on 4 vCPUs (AMD EPYC).", "phonopy, phonon dispersion from given force constants (18 atoms): 2 s on 4 vCPUs (AMD EPYC).", "Together these used 191 vCPU-hours and 3 s of an H100."]}}